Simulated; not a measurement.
{"material": "amorphous Sb₂₇Ge₅Te₅₆S₁₂", "nominal_atomic_percent": {"Ge": 5.0, "S": 12.0, "Sb": 27.0, "Te": 56.0}, "how_its_cells_were_made": "A learned potential (a NEP) cooled 6 melts of about 100 atoms (starting temperature 1200 K) at 0.7 K/ps, under 0.3 GPa, and another, PET-MAD, annealed them. VASP, in r²SCAN+rVV10 without spin, then relaxed each glass's atoms and volume at 0 K. The melts were cooled under a load, which was chosen to bring six trial glasses near their measured densities. So fast a quench leaves more disorder than a real glass has, and the composition may really crystallise or unmix.", "cell": "Number 2 of 6. One cell's values scatter about the glass's.", "atoms_in_the_cell": {"Ge": 5, "S": 12, "Sb": 28, "Te": 57}, "structure": {"method": "A learned potential's quench, last relaxed in r²SCAN+rVV10 by our DFT code.", "cubic_cell_side_angstrom": 15.1, "positions_angstrom": {"Ge": [[7.4, 5.96, 0.61], [10.41, 5.62, 2.84], [3.42, 12.19, 6.61], [8.31, 9.25, 0.22], [13.38, 0.54, 7.65]], "S": [[8.98, 10.57, 1.87], [10.62, 0.07, 2.97], [7.79, 3.65, 8.62], [13.79, 1.83, 14.92], [10.94, 8.05, 11.25], [11.57, 1.84, 7.87], [5.2, 14.05, 13.72], [14.79, 14.61, 12.19], [5.17, 13.46, 7.31], [0.19, 8.82, 7.86], [14.43, 3.86, 5.36], [6.92, 0.61, 1.71]], "Sb": [[4.94, 11.5, 13.32], [6.22, 13.82, 5.08], [9.89, 6.22, 9.98], [11.67, 0.56, 14.94], [5.32, 0.81, 11.96], [7.96, 8.65, 4.09], [6.82, 9.96, 7.63], [0.24, 7.6, 1.87], [12.97, 8.19, 9.72], [12.83, 3.57, 9.22], [1.77, 3.97, 0.83], [14.39, 1.94, 12.55], [14.16, 10.45, 6.2], [11.24, 14.13, 5.1], [1.58, 7.53, 5.64], [9.08, 2.01, 3.37], [8.07, 13.02, 1.93], [7.72, 1.17, 14.55], [1.75, 3.41, 5.05], [0.85, 11.22, 0.05], [6.87, 8.87, 11.31], [6.24, 5.44, 9.68], [4.42, 14.76, 1.27], [13.4, 2.85, 3.36], [6.14, 2.07, 7.79], [1.35, 10.18, 9.6], [2.03, 14.46, 12.92], [2.83, 5.25, 11.86]], "Te": [[8.99, 13.7, 14.43], [11.74, 11.6, 3.89], [5.26, 3.65, 5.52], [13.98, 10.62, 10.96], [4.26, 9.73, 6.41], [13.33, 12.61, 1.79], [2.1, 0.99, 6.69], [10.64, 7.84, 4.31], [7.52, 7.36, 6.69], [7.4, 14.78, 10.45], [1.8, 5.3, 7.46], [5.5, 11.37, 10.57], [8.1, 0.61, 6.16], [12.03, 11.94, 14.53], [3.35, 14.82, 10.35], [13.23, 5.31, 1.76], [12.85, 13.42, 8.92], [7.71, 5.78, 12.17], [14.11, 5.55, 13.24], [3.77, 7.57, 10.31], [9.21, 1.76, 11.08], [5.97, 8.21, 0.78], [2.12, 11.54, 12.59], [4.62, 6.01, 6.82], [1.05, 10.52, 4.16], [11.17, 4.24, 11.51], [8.46, 11.06, 5.57], [10.01, 10.86, 9.83], [10.07, 13.35, 8.65], [4.42, 3.2, 1.45], [9.98, 7.13, 0.17], [2.05, 2.53, 13.34], [2.48, 12.91, 4.28], [11.93, 5.78, 7.8], [4.3, 0.57, 4.14], [11.21, 9.42, 7.79], [7.69, 5.18, 3.08], [1.15, 7.16, 14.24], [4.26, 3.45, 10.11], [1.25, 12.57, 8.07], [13.92, 7.78, 4.95], [1.05, 1.85, 2.56], [13.14, 9.44, 14.02], [5.39, 12.13, 1.78], [0.23, 5.6, 10.7], [8.2, 10.63, 13.13], [9.92, 2.8, 0.42], [11.37, 0.31, 12.07], [1.46, 13.8, 1.02], [12.1, 8.73, 1.44], [4.66, 8.22, 12.97], [2.67, 9.41, 1.13], [2.34, 6.13, 3.17], [13.93, 15.02, 5.16], [5.95, 4.17, 14.37], [0.39, 1.68, 8.73], [10.84, 3.77, 4.81]]}}, "density": {"method": "The volume that VASP's r²SCAN+rVV10 gave after the learned potential's quench.", "known_error": "It was about 4% under the measured density in 32 chalcogenide glasses and films.", "g_per_cm3": 5.51}, "thermal_conductivity": {"method": "Calculated by the harmonic theory of Allen and Feldman, in r²SCAN+rVV10 without spin, by our plane-wave PAW DFT code. That relaxed the cell's atoms again at its volume, to 0.003 eV/Å, and found its force constants by perturbation theory, at 300 eV and Γ. They were interpolated to 4×4×4 wavevectors. The long-ranged forces of the Born charges are left out in this cell, where the filled and empty levels at that k-point, which may be a defect's, lie within 0.5 eV, and the levels there are smeared by 0.05 eV. A mode's diffusivity sums its couplings to the others by the heat flux, and we gave that sum's delta function a Gaussian's standard deviation of 0.28 meV, which is four spacings of the lower half of the modes. The modes have Bose–Einstein statistics, and the structure is frozen at every temperature. Anharmonicity, the long free paths of sound waves, any electrons' heat and a film's interfaces are left out.", "known_error": "It usually reads low, and it failed its check on changes. For about 35 chalcogenide glasses and films at room temperature, it gave a median of about 0.75 of the measured value, and 0.6 to 1.15 for eight in ten. Most bulk selenides read about 0.7, as did Ge₂Sb₂Te₅, the best-measured film, while one laboratory's films and two Te-rich glasses mostly read high. It followed the changes among bulk Ge–Ga–Se glasses, but among like tellurides it did worse than assuming none. Other temperatures are unchecked, and many such glasses soften or crystallise below 600 K.", "at_300_k_w_per_m_k": 0.151, "along_x_y_and_z_at_300_k_w_per_m_k": [0.15, 0.178, 0.125], "by_temperature_w_per_m_k": {"100 K": 0.142, "150 K": 0.147, "200 K": 0.149, "250 K": 0.151, "300 K": 0.151, "400 K": 0.152, "500 K": 0.152, "600 K": 0.152}}, "run_times": ["r²SCAN+rVV10 relaxation, perturbation theory and Allen–Feldman sums in our DFT code (102 atoms): 3,207 s on 16 vCPUs (AMD EPYC)."]}